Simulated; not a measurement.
{"formula": "Nb5Sb4", "space_group": "I4/m", "property": "electron–phonon coupling and superconductivity", "method": {"name": "Harmonic phonons and their coupling to the electrons by linear response in PBEsol, with spin–orbit coupling, and then the isotropic Eliashberg equations, with an assumed μ* of 0.13, the conventional value (arXiv:cond-mat/9604124), which we take at the phonons' root mean square energy", "program": "dft", "known_error": "In our tests on 11 heavy superconductors it gave 0.4 to 3.4 times the measured transition temperatures, and typically 0.8 times."}, "notes": ["The mesh of phonons stands for a supercell 18 Å wide. The electrons' smearing of 0.4 eV, with which the phonons were calculated, can hide a weak charge-density wave. For the sums over the Fermi surface, the phonons and their coupling were interpolated onto a much denser mesh.", "A transition temperature of zero means that none was found down to 0.1 K.", "It's in PBEsol since we don't run r²SCAN's linear response with spin–orbit coupling."], "caution": "Some of these results are doubtful; see the notes after them.", "values": {"electron_phonon_coupling_lambda": 0.3, "lambda_by_the_element_that_moves": {"Nb": 0.16, "Sb": 0.14}, "three_lowest_branches_share_of_lambda_percent": 16, "most_strongly_coupled_share_of_the_zone_that_gives_half_of_lambda_percent": 39, "superconducting_temperature_K": 0.0, "superconducting_temperature_at_other_mu_star_K": {"0.10": 0, "0.16": 0}, "superconducting_temperature_anisotropic_K": 0.0, "sommerfeld_coefficient_with_phonon_enhancement_mJ_per_K2_per_mol_of_formula_units": 14, "states_of_both_spins_at_fermi_level_per_eV_per_atom": 0.51, "plasma_energy_eV": 2.7, "root_mean_square_fermi_speed_1e6_m_per_s": 0.33, "coupling_weighted_logarithmic_mean_phonon_energy_meV": 17, "coupling_weighted_root_mean_square_phonon_energy_meV": 20, "lambda_times_mean_square_phonon_energy_meV2": 120, "phonon_energy_below_which_half_of_lambda_lies_meV": 17, "highest_phonon_energy_meV": 33}, "measured": ["Measured: superconducting temperature 8.6 K."], "structure": {"cell": {"a": 10.386, "c": 3.581}, "sites": [["Nb", "2a", 0, 0, 0], ["Nb", "8h", 0.3114, 0.3734, 0], ["Sb", "8h", 0.0543, 0.2914, 0]], "relaxed_in": "r²SCAN", "starting_structure": "a measured one from the Crystallography Open Database"}, "ground_state": {"method": "r²SCAN", "program": "dft", "energy_above_hull_meV_per_atom": 0, "magnetic_order": "none"}, "notes_on_the_results": {"notes": ["The values aren't for the structure given, but for the one to which it relaxes again in PBEsol without spin–orbit coupling, where its volume is 3.6% smaller.", "The density of states is averaged over much less than 0.1 eV, and a mean over that range differs from it.", "With an eighth of the points on the mesh for the Fermi surface, λ comes out within 1%. The full mesh's density of states is within 3% of the converged one. The phonons' own mesh wasn't refined.", "The remaining notes are on the crystal's structure and ground state.", "Learned potentials relaxed some other structures of this formula and put them higher, and DFT didn't calculate them, so one may still be lower."]}, "run_times": {"this_property": ["PBEsol single point, 2 runs (9 atoms): 5 s (81 k-points) and 15 s (648 k-points) on 4 vCPUs (AMD EPYC).", "PBEsol relaxation (9 atoms, 192 k-points, 7 steps): 14 s on 4 vCPUs (AMD EPYC).", "PBEsol+SOC DFPT electron–phonon coupling with its ground state, Boltzmann resistivity and Eliashberg equations (9 atoms, 192 k-points, 24-point q-mesh, 3,000-point fine k- and q-mesh): 38 min on 60 vCPUs (Intel Xeon).", "Together these used 38 vCPU-hours."]}}